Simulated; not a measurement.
{"property": "core-level binding energies and their shifts (XPS)", "surface": "TiN(111), with a full layer of O in the places of the next N, and H on one O in three", "species": "O2 (oxygen), after a reaction on the surface. It has become HO2 (with H from the slab, bonded to the surface's Ti). Within the slab 3 Ti–N and 1 O–H bonds opened.", "structure_from": "r²SCAN+rVV10 in our DFT code relaxed it, after a search with a learned potential. That search was for the whole adsorbate and met this product on the way, so other products may lie lower, and the barrier to it wasn't calculated. In that functional it lies at -2.66 eV from the clean slab and the free adsorbate.", "series": ["Core levels of the products of the adsorption of light diatomic gases on TiN(111), with a full layer of O in the places of the next N, and H on one O in three, changing the molecule", "Core levels of the products of the adsorption of oxidants on TiN(111), with a full layer of O in the places of the next N, and H on one O in three, changing the oxidant", "Core levels of the products of the adsorption of O2 on the metals, nitrides and oxides that meet in selective deposition, changing the surface", "Core levels of the products of the adsorption of O2 on TiN(111), changing how the surface is ended"], "slab": "The slab was cut from the bulk crystal, with 7 atomic layers, of which 4 are Ti. The lowest 3 are held at the bulk's places. A held layer of O covers its back. Here its cell has 48 Ti, 36 N, 26 O and 4 H in all, on 0.93 nm², which makes 1.08 of the added species per nm². The full, ordered layer is an idealised ending.", "definition": "A binding energy is the energy that takes one electron out of that atom's core shell, with the other electrons relaxed and the nuclei held, as in the main line of an X-ray photoelectron spectrum (XPS). It counts from the Fermi level. For a shift from a gas, the clean face's work function is added. A shift is this line less the other, so that a positive one is a higher binding energy. Its initial-state part is the change in the depth of the shell's Kohn–Sham level without a hole, and its final-state part is the rest, which is negative where the hole is better screened. Satellites, multiplets and vibrations are left out.", "method": "Plane-wave PAW DFT in VASP 6.6.1, in r²SCAN, RPBE and PBEsol, all on that one structure, with a cutoff of 450 eV, real-space projectors, Gaussian smearing of 0.15 eV, a shifted 3×3 mesh, and the Coulomb kernel cut off across the vacuum. The PAW files are Ti_sv, N_GW, O and H. Each energy is the difference of two self-consistent total energies, with and without the hole (ΔSCF). The hole is spherical and has no spin, and the rest of the core is frozen. The runs have no spin. The electron goes to the Fermi level. Our own classical correction, for a charge and its mirror image with the calculated dipole, takes out the repulsion of the hole's periodic images. Charges are Bader's, from critic2, and count the hole's own. They're only a rough guide to a shift, since a hole makes its atom's basin swell, and the border between two atoms of one element moves easily. So a species' gain of Bader electrons overstates what the hole draws from the slab, most of all where its atom is bonded to the surface. A bond here is a distance within about 0.4 Å of the sum of two covalent radii.", "scale": "The calculation gives only differences, so each functional is made to match one measured line of each element, which no shift depends on: O 1s at 539.9 eV in H2O gas (as given by Ozaki et al., 2016); Ti 2p3/2 at 453.8 eV from the Fermi level in titanium (as given by the X-Ray Data Booklet); N 1s at 405.52 eV in NH3 gas (as given by Jana and Herbert, 2023).", "known_errors": "Our lab check was on faces of metals, clean and with atoms or small molecules. r²SCAN missed 19 measured shifts of the substrate's own top atoms by 0.07 eV on average, or 20% of their mean size (RPBE by 0.06 eV and PBEsol by 0.06 eV), and by 0.1 at most, and had the right sign in 15 of the 15 of 0.2 eV or more. It missed 34 binding energies by 0.20 eV on average, or 0.05% (RPBE by 0.26 eV and PBEsol by 0.27 eV), and by 0.7 at most. In a change of those from one species or surface to another it missed by 0.29 eV, or 23% of the changes' mean size. That met our own marks. It had no case like this one, with such a species on this sort of substrate, so these values' errors may be larger. The scale of Ti is set in a metallic crystal, and carries over to other materials less well. On such scales r²SCAN's binding energies of gases were off from measurements by -0.1 to +0.1 eV for Sn, -1.2 to -0.3 eV for Ti, -1.1 to -0.3 eV for Cr, +0.3 to +0.4 eV for Fe and +0.2 to +0.9 eV for Co (at most 0.3%), and no other element was tested. A distance between such a line and another element's has that error too, and shifts between like compounds should be surer. On the molecules by which we chose the PAW files, r²SCAN's shifts differed on average from those of all-electron PySCF, whose whole core relaxes, by 0.03 eV for O (2%; 8 molecules; 0.05 eV in the final-state part alone), 0.09 eV for Ti (3%; 3 molecules; 0.10 eV in the final-state part alone) and 0.04 eV for N (1%; 8 molecules; 0.02 eV in the final-state part alone). In tests on Al, Cu or Ru, a line moved by 0.02 eV on average and 0.07 at most with the holes twice as far apart, at the same coverage (6 holes, in PBEsol); by 0.01 eV on average and 0.02 at most with a finer k-mesh (6 holes, in PBEsol); by 0.04 eV on average and 0.14 at most with a cutoff of 600 eV and exact projectors (6 holes, in r²SCAN). At the top of a tall species the holes' distance moved one by 0.11 eV. No thicker slab of a metal was tested. No shift of a surface species from a free molecule was checked against measurements, and such a one also has the error of the face's vacuum level. The lines are for this coverage, and include the field of the species in the other cells. In three PBEsol tests outside metals, a quarter of the coverage moved a line by 0.14 to 0.37 eV, or 14 to 27% of the species' change to the vacuum level. A line also depends on its structure: bonds 0.02 Å shorter moved one molecule's Hf 4f by 0.22 eV.", "substrate": {"about": "Its own lines are of a hole in a supercell of 128 atoms of the bulk crystal, at the slab's calculated lattice. The scales' crystals have lattices of their own, so even a pure metal's line can differ a little from the one that sets its scale.", "binding_energy_eV": {"Ti 2p3/2": {"r²SCAN": 454.73, "RPBE": 454.75, "PBEsol": 454.76}, "N 1s": {"r²SCAN": 397.22, "RPBE": 397.22, "PBEsol": 397.43}}, "clean_face's_work_function_eV": {"r²SCAN": 3.48, "RPBE": 3.35, "PBEsol": 3.56}, "work_function_with_the_species_in_r²SCAN_eV": 3.84}, "lines": [{"line": "O 1s", "atom": "O1", "which_is": "O in HO2, bonded to H and O, and to Ti of the surface", "atoms_like_it_with_itself": 1, "bond_lengths_ang": {"H": [0.97], "O": [1.47], "surface Ti": [2.17]}, "height_over_the_clean_face's_outermost_heavy_atom_ang": 2.4, "binding_energy_eV": {"r²SCAN": 533.34, "RPBE": 533.19, "PBEsol": 533.26}, "shifts": [{"from": "free H2O's O bonded to 2 H", "eV": {"r²SCAN": -3.08, "RPBE": -3.36, "PBEsol": -3.08}, "initial-state_part_in_r²SCAN_eV": 2.27, "final-state_part_in_r²SCAN_eV": -5.35}], "in_r²SCAN": {"bader_charge_without_and_with_the_hole_e": [-0.67, -0.6], "species'_gain_of_bader_electrons_with_the_hole": 0.86, "correction_for_the_hole's_images_already_included_eV": -0.01}}, {"line": "O 1s", "atom": "O2", "which_is": "O in HO2, bonded to O, and to Ti of the surface", "atoms_like_it_with_itself": 1, "bond_lengths_ang": {"O": [1.47], "surface Ti": [1.87]}, "height_over_the_clean_face's_outermost_heavy_atom_ang": 2.4, "binding_energy_eV": {"r²SCAN": 531.79, "RPBE": 531.62, "PBEsol": 531.76}, "shifts": [{"from": "free H2O's O bonded to 2 H", "eV": {"r²SCAN": -4.63, "RPBE": -4.93, "PBEsol": -4.59}, "initial-state_part_in_r²SCAN_eV": 1.14, "final-state_part_in_r²SCAN_eV": -5.77}], "in_r²SCAN": {"bader_charge_without_and_with_the_hole_e": [-0.51, -0.41], "species'_gain_of_bader_electrons_with_the_hole": 0.94, "correction_for_the_hole's_images_already_included_eV": 0.0}}, {"line": "Ti 2p3/2", "atom": "Ti3", "which_is": "surface Ti bonded to 3 O, and to 2 O of the species", "atoms_like_it_with_itself": 1, "bond_lengths_ang": {"O": [1.84, 1.84, 1.85], "species O": [1.87, 2.17]}, "height_over_the_clean_face's_outermost_heavy_atom_ang": 0.6, "binding_energy_eV": {"r²SCAN": 455.97, "RPBE": 455.85, "PBEsol": 455.81}, "shifts": [{"from": "the substrate's own line", "eV": {"r²SCAN": 1.24, "RPBE": 1.1, "PBEsol": 1.05}, "initial-state_part_in_r²SCAN_eV": 1.05, "final-state_part_in_r²SCAN_eV": 0.19}], "in_r²SCAN": {"bader_charge_without_and_with_the_hole_e": [2.2, 1.85], "correction_for_the_hole's_images_already_included_eV": 0.0}}, {"line": "O 1s", "atom": "O4", "which_is": "surface O bonded to 3 Ti", "atoms_like_it_with_itself": 1, "bond_lengths_ang": {"Ti": [1.84, 2.02, 2.04]}, "height_over_the_clean_face's_outermost_heavy_atom_ang": 0.0, "binding_energy_eV": {"r²SCAN": 530.65, "RPBE": 530.48, "PBEsol": 530.68}, "in_r²SCAN": {"bader_charge_without_and_with_the_hole_e": [-1.23, -0.79], "correction_for_the_hole's_images_already_included_eV": -0.01}}], "agreement_of_the_functionals": {"shifts_whose_sign_they_agree_on": 3, "shifts_whose_sign_they_disagree_on": 0, "their_mean_span": "0.27 eV, or 9% of the shifts' mean size"}, "clean_face's_top_atoms'_binding_energies_in_r²SCAN_eV": ["O bonded to H and 3 Ti, 0.0 Å deep: 532.67", "Ti bonded to 3 O and 3 N, 1.1 Å deep: 455.04", "O bonded to 3 Ti, 0.1 Å deep: 530.14", "Ti bonded to 6 N, 3.6 Å deep: 454.60"], "structure": {"about": "In Å, with z along the outward normal. The atoms with lines are numbered, and the rest of the species and the slab's nearest atoms follow.", "cell_ang": [[10.347, 0.0, 0.0], [-5.174, 8.961, 0.0], [0.0, 0.0, 22.0]], "atoms": ["O1 0.00 0.00 0.00", "O2 1.47 -0.03 0.03", "Ti3 1.19 0.02 -1.82", "O4 0.34 -1.51 -2.38", "H -0.23 -0.93 0.17", "O 0.36 1.56 -2.39", "O 2.94 0.03 -2.40", "Ti 1.23 -2.93 -3.52", "Ti -1.35 -1.44 -3.52", "N -0.49 -2.94 -4.72", "O 0.37 -4.45 -2.53", "N 2.10 -1.50 -4.76", "O -2.23 -2.95 -2.52", "N -0.54 0.03 -4.75", "O 2.94 -2.95 -2.51", "O -2.21 0.03 -2.50", "Ti -1.30 1.44 -3.57", "Ti 3.70 -1.45 -3.58", "N 2.11 1.58 -4.75", "Ti 1.17 2.98 -3.57", "Ti 3.79 1.46 -3.56", "Ti -1.31 -4.36 -3.51", "Ti 0.38 -1.42 -5.88", "O 2.95 3.03 -2.39", "H 2.97 3.06 -1.43"]}, "run_times": ["the ground state of a slab in VASP, in PBEsol and then RPBE and then r²SCAN (114 atoms): 1,827 s on 16 vCPUs (Intel Xeon).", "a core hole of a slab in VASP, in PBEsol and then RPBE and then r²SCAN, 4 runs (114 atoms): 2,498 to 7,304 s each on 16 vCPUs (AMD EPYC, Intel Xeon)."]}